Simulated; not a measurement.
{"formula": "UPt4Au", "space_group": "F-43m", "property": "a calculation that gave no result", "of": {"calculation": "a slab", "settings": {"faces": 3, "most_electrons": 2100, "hybrid_electrons": 1200, "states": true, "thickness": 12, "hybrid": false}, "face": "(1 1 1)", "cut": "2 of 2"}, "method": {"name": "a slab, for the crystal as relaxed in r²SCAN", "program": "dft"}, "notes": ["The remaining notes are on the crystal's structure and ground state.", "A partly filled 5f shell has several states in r²SCAN, and a calculation can end in one that is up to 0.1 eV per atom above the lowest, with another gap and another ranking of the magnetic orders. In our tests, r²SCAN's volumes for metals with moments on uranium ran from 4% too small to 7% too large.", "DFT can miss strong correlation in the 5f bands of uranium, so the real states at the Fermi level may be quite different.", "r²SCAN can give a metal moments that are too large, or that the real one lacks, and can choose the wrong order."], "caution": "Some of these results are doubtful; see the notes after them.", "structure": {"cell": {"a": 7.54}, "sites": [["U", "4a", 0, 0, 0], ["Pt", "16e", 0.6245, 0.6245, 0.6245], ["Au", "4c", 0.25, 0.25, 0.25]], "relaxed_in": "r²SCAN", "starting_structure": "a calculated one from the Materials Project"}, "ground_state": {"method": "r²SCAN", "program": "dft", "energy_above_hull_meV_per_atom": 0, "magnetic_order": "antiferromagnetic"}, "notes_on_the_results": {"notes": ["Those differ slightly, which adds to the error of any difference between the runs, and can by itself fail a check.", "The slab of (1 1 1) gave no values. A run needed more time or memory than it was given.", "The remaining notes are on the crystal's structure and ground state.", "The ground state's moments on uranium are the spins alone, without the orbital moments that spin–orbit coupling brings. The real moments on uranium, and their order, may be quite different, and in many such metals they vanish.", "In its magnetic order, a distortion strains the crystal by up to 0.4% and shifts atoms by up to 0.03 Å, which is averaged out in the structure that is given.", "Spin–orbit coupling takes the ground state's density of states at the Fermi level from 0.52 to 0.65 per eV per atom."]}, "run_times": {"this_calculation": ["The learned potential PET-OMat, first guess at the structure, which DFT may not use (12 atoms): 7 s on 4 vCPUs (AMD EPYC).", "The learned potential PET-OMat, screening and relaxations of candidate slabs, 3 runs (at most 96 atoms): from 66 s (1 face) to 4.0 min (7 faces) on 16 vCPUs, summing to 6.3 min.", "r²SCAN relaxation in a fixed cell (24 atoms, 49 k-points, spin-polarised, cell with vacuum, 3 steps): 8.3 min on 16 vCPUs (AMD EPYC).", "r²SCAN single point (24 atoms, 121 k-points, spin-polarised, cell with vacuum): 5.3 min on 32 vCPUs (AMD EPYC).", "r²SCAN single point, 5 runs (spin-polarised): from 2.2 min (12 atoms, 968 k-points) to 20 min (48 atoms, 36 k-points, cell with vacuum) on 16 vCPUs (AMD EPYC), summing to 58 min.", "r²SCAN single point, 2 runs (72 atoms, 36 k-points, spin-polarised, cell with vacuum): 24 to 60 min each on 32 vCPUs.", "r²SCAN relaxation in a fixed cell, with its SCF unconverged, 3 runs (28 k-points, spin-polarised, cell with vacuum): from 56 min (36 atoms, 3 steps) to 1.8 h (48 atoms) on 16 vCPUs (AMD EPYC), summing to 3.7 h.", "r²SCAN relaxation in a fixed cell, out of memory (48 atoms, 28 k-points, spin-polarised, cell with vacuum): 6 s on 32 vCPUs (AMD EPYC).", "r²SCAN relaxation in a fixed cell, unfinished (36 atoms, 28 k-points, spin-polarised, cell with vacuum): 5.0 h on 32 vCPUs (AMD EPYC).", "r²SCAN relaxation in a fixed cell, 2 runs (72 atoms, 16 k-points, spin-polarised, cell with vacuum, 5 steps): 7.8 to 29 min each on 32 vCPUs (AMD EPYC).", "r²SCAN relaxation in a fixed cell, 2 runs (48 atoms, 16 k-points, spin-polarised, cell with vacuum): 13 min (11 steps) and 14 min (6 steps) on 16 vCPUs (AMD EPYC).", "Together these used 314 vCPU-hours."]}}